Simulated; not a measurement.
{"material": "amorphous Hf₉₀Al₁₀ oxynitride with 14% N", "nominal_atomic_percent": {"Al": 3.54, "Hf": 31.89, "N": 9.04, "O": 55.53}, "how_its_cells_were_made": "The learned potential PET-MAD-S 1.6 cooled 6 melts of about 99 atoms (starting temperature 4400 to 4500 K) at 97 to 99 K/ps, with its pressure corrected to DFT's, to 45% of their starting temperature, and then to 300 K in a few ps. VASP, in r²SCAN+rVV10 without spin, then relaxed each glass's atoms and volume at 0 K. Springs kept the hot anions from pairing. So fast a quench leaves more disorder than a real glass has, and the composition may really crystallise or unmix.", "cell": "Number 1 of 6. One cell's values scatter about the glass's.", "atoms_in_the_cell": {"Al": 3, "Hf": 32, "N": 9, "O": 55}, "structure": {"method": "A learned potential's quench, last relaxed in r²SCAN+rVV10 by our DFT code.", "cubic_cell_side_angstrom": 10.673, "positions_angstrom": {"Al": [[9.23, 0.09, 4.74], [8.98, 4.08, 7.84], [7.08, 6.17, 7.11]], "Hf": [[8.17, 0.85, 7.67], [1.32, 3.73, 6.68], [5.71, 6.68, 1.66], [6.57, 5.01, 4.08], [1.47, 7.63, 8.04], [9.24, 1.75, 1.79], [8.66, 2.95, 5.08], [5.2, 3.2, 6.82], [4.02, 9.91, 6.3], [1.32, 4.6, 3.42], [1.32, 8.95, 5.05], [3.62, 5.96, 5.3], [7.37, 4.44, 10.29], [9.41, 7.46, 10.16], [4.34, 6.26, 8.93], [3.33, 9.71, 10.65], [3.87, 8.86, 3.21], [6.11, 0.75, 4.27], [7.05, 9.95, 1.07], [5.8, 2.69, 1.83], [3.28, 3.23, 9.62], [9.28, 5.65, 2.18], [5.41, 0.99, 9.31], [2.1, 6.83, 0.65], [2.42, 1.61, 1.74], [0.2, 9.44, 1.96], [6.59, 8.9, 8.9], [0.28, 4.29, 10.42], [6.85, 8.27, 4.19], [2.99, 1.88, 4.77], [9.24, 8.57, 7.06], [10.02, 5.88, 5.59]], "N": [[5.82, 4.66, 2.22], [0.24, 7.63, 6.27], [5.34, 9.82, 10.51], [5.31, 9.53, 4.77], [1.87, 2.68, 3.32], [7.43, 0.24, 9.51], [4.49, 1.65, 3.05], [5.99, 8.71, 2.33], [8.87, 5.61, 0.16]], "O": [[4.62, 4.38, 8.42], [3.1, 5.41, 3.46], [2.22, 9.25, 7.1], [7.92, 9.85, 4.0], [7.47, 9.63, 7.21], [1.52, 3.65, 8.72], [6.44, 3.06, 4.83], [3.17, 10.24, 1.89], [9.77, 10.42, 6.43], [7.06, 1.07, 2.39], [2.71, 10.48, 4.72], [5.92, 6.08, 10.4], [0.68, 6.39, 9.76], [10.42, 5.04, 7.45], [3.83, 7.51, 1.53], [10.16, 3.57, 1.57], [7.36, 4.76, 8.3], [4.01, 2.06, 8.13], [1.56, 5.4, 5.41], [9.25, 2.54, 7.04], [7.78, 1.09, 5.53], [3.42, 3.71, 5.85], [10.53, 3.84, 5.05], [4.74, 1.22, 5.83], [9.47, 1.6, 3.75], [8.21, 7.28, 8.34], [8.24, 4.83, 6.06], [5.17, 2.71, 10.61], [0.59, 0.79, 1.59], [3.1, 7.89, 9.5], [8.05, 7.25, 5.75], [10.45, 6.16, 3.69], [5.29, 6.73, 4.03], [7.7, 2.87, 0.85], [0.89, 5.51, 1.52], [3.17, 5.34, 10.39], [9.09, 10.4, 1.3], [3.22, 0.98, 10.28], [8.38, 4.24, 3.45], [5.73, 7.27, 7.81], [6.56, 2.05, 7.81], [10.53, 9.81, 3.97], [5.62, 5.26, 6.06], [1.74, 8.37, 3.12], [1.55, 1.89, 6.16], [1.93, 3.11, 0.49], [7.64, 8.36, 10.63], [10.4, 8.64, 8.73], [3.24, 7.97, 5.13], [7.57, 6.62, 2.91], [9.85, 7.73, 1.46], [1.43, 8.79, 0.45], [9.32, 3.48, 9.5], [4.97, 10.06, 8.03], [2.93, 6.31, 7.39]]}}, "density": {"method": "The volume that VASP's r²SCAN+rVV10 gave after the learned potential's quench.", "known_error": "It was 4% from the measured density (root mean square) in 45 oxide glasses and dense films.", "g_per_cm3": 9.29}, "thermal_conductivity": {"method": "Calculated by the harmonic theory of Allen and Feldman, in r²SCAN+rVV10 without spin, by our plane-wave PAW DFT code. That relaxed the cell's atoms again at its volume, to 0.003 eV/Å, and found its force constants by perturbation theory, at 500 eV and Γ. They were interpolated to 4×4×4 wavevectors, with the long-ranged forces of the Born charges. A mode's diffusivity sums its couplings to the others by the heat flux, and we gave that sum's delta function a Gaussian's standard deviation of 1.2 meV, which is four spacings of the lower half of the modes. The modes have Bose–Einstein statistics, and the structure is frozen at every temperature. Anharmonicity, the long free paths of sound waves, any electrons' heat and a film's interfaces are left out.", "known_error": "It usually reads low, and it failed its check on films. For about 55 bulk oxide glasses at room temperature, it gave a median 0.8 of the measured value, and 0.65 to 1.1 for eight in ten. About a quarter of those were measured as diffusivities, which we multiplied by our own heat capacities. For 19 oxide and nitride films the median was 0.8 too, but that range was 0.5 to 1.6, and it predicted the changes between one laboratory's films no better than assuming none. In–Zn and In–Ga–Zn oxides read 0.45 to 0.75, and no oxide of Hf or Zr could be checked. Other temperatures are nearly unchecked, and the cold values can be much lower still, as Si₃N₄'s was at 100 K.", "at_300_k_w_per_m_k": 0.823, "along_x_y_and_z_at_300_k_w_per_m_k": [0.799, 0.818, 0.851], "by_temperature_w_per_m_k": {"100 K": 0.391, "150 K": 0.544, "200 K": 0.666, "250 K": 0.757, "300 K": 0.823, "400 K": 0.906, "500 K": 0.953, "600 K": 0.981}}, "dielectric_response": {"method": "Perturbation theory in r²SCAN+rVV10 by our DFT code, on a shifted 2×2×2 mesh, with the ions' part from the harmonic modes at Γ. One soft mode can dominate that part in a cell.", "known_error": "These weren't themselves checked against measurements. In 356 oxide cells both constants were a median 2% above those of a method in VASP, whose static constant erred by about 25% against measured oxides. That one was 1.6 to 1.8 times too high for five of nine films with much La or Zr, and only 0.4 to 0.6 of the four highest measured constants, those of Nb₂O₅, SrTa₂O₆, LaLuO₃ and a bismuth borate.", "electronic_dielectric_constant": 4.73, "static_dielectric_constant": 20.3, "mean_born_charges_e": {"Al": 3.18, "Hf": 4.88, "N": -3.09, "O": -2.51}}, "run_times": ["r²SCAN+rVV10 relaxation, perturbation theory with a field and Allen–Feldman sums in our DFT code (99 atoms): 922 s on 16 vCPUs (AMD EPYC)."]}